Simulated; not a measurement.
{"formula": "CaIn2", "space_group": "P6_3/mmc", "property": "vacancy", "of": {"defect": "Ca vacancy", "charge": 0}, "method": {"name": "r²SCAN supercell, relaxed in a fixed cell", "program": "dft", "known_error": "In 25 pure metals the vacancy's energy was 0.3 eV from the measured one on average and up to 1.1 eV off; no alloy or metallic compound was checked, and of magnetic compounds only two oxides, whose O vacancies were 0.3 and 0.9 eV too high."}, "notes": ["It is in a supercell of 48 atoms that repeats every 9.8 Å.", "Its cell was run without spin, so no moment was looked for. The defect shifts the Fermi level of so small a cell, so the energy can lie 0.5 eV above a lone defect's.", "In the compound the chemical potential of Ca is at most its element's, and wherever it is lower, the vacancy costs less by as much."], "caution": "Some of these results are doubtful; see the notes after them.", "structure": {"cell": {"a": 4.899, "c": 7.804}, "sites": [["Ca", "2b", 0, 0, 0.25], ["In", "4f", "1/3", "2/3", 0.0498]], "relaxed_in": "r²SCAN", "starting_structure": "a calculated one from the Materials Project"}, "values": {"formation_energy_with_its_atom_put_in_its_element_eV": 1.8, "the_same_with_no_atom_moved_eV": 1.96, "element_as": "fcc Ca (space group Fm-3m)", "change_of_net_moment_muB": null}, "ground_state": {"method": "r²SCAN", "program": "dft", "energy_above_hull_meV_per_atom": 0, "magnetic_order": "none"}, "notes_on_the_results": {"notes": ["The energy with no atom moved is rough, since it adds the gain by relaxing as found on the relaxation's coarser k-points.", "Relaxing moves the nearest atoms: 12 In by 0.06 Å inwards on average.", "The final run's finer k-points lowered the vacancy's energy by 0.15 eV, which is included. A learned potential (PET-OMat) gave DFT its first guess, and found no other low minimum by pushing the atoms around this vacancy.", "The remaining notes are on the crystal's structure and ground state.", "Learned potentials relaxed some other structures of this formula and put them higher, and DFT didn't calculate them, so one may still be lower."]}, "run_times": {"this_property": ["The learned potential PET-OMat, relaxations of a supercell with a vacancy (47 atoms, 1 defect position): 28 s on 16 vCPUs (AMD EPYC).", "r²SCAN relaxation in a fixed cell, 2 runs (18 k-points, 4 steps): 23 s (47 atoms) and 27 s (48 atoms) on 16 vCPUs (AMD EPYC).", "r²SCAN single point, 3 runs: from 5 s (6 atoms, 144 k-points) to 51 s (47 atoms, 18 k-points) on 4 vCPUs (AMD EPYC), summing to 69 s.", "r²SCAN single point (47 atoms, 144 k-points): 46 s on 16 vCPUs (AMD EPYC).", "Together these used 38 vCPU-minutes.", "Its runs, timed or not, include those on the perfect crystal, but not any shared ones behind its element's energy."]}}